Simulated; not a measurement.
{"formula": "Sr2MgGe2O7", "space_group": "P-42_1m", "property": "Bader charges", "method": {"name": "r²SCAN, with Bader's analysis of the density", "program": "our DFT code", "known_error": "In our tests on over 100 crystals, our DFT code's and VASP's mean charges of an element differed by 0.01 e in the median, and by about 0.3 e at most, in perchlorates, where our DFT code's match a calculation with all the electrons."}, "notes": ["Sites are numbered by element in the order of the structure's list, and are given only where an element's atoms differ by 0.05 e or more.", "A Bader charge is not an oxidation state: in a salt it's usually smaller, and in an alloy it also counts how the atoms share the space.", "Our own script averages the atoms' charges, and gives any maximum of the density on a bond between two like atoms of a non-metal or metalloid to those atoms.", "The remaining notes are on the crystal's structure and ground state.", "The gap in r²SCAN is typically 20 to 30% too narrow, by our tests."], "values": {"mean_charges_e": {"Sr": 1.67, "Mg": 1.75, "Ge": 2.4, "O": -1.41}, "charges_of_unlike_sites_e": {"O1": -1.39, "O2": -1.36, "O3": -1.44}, "mean_basin_volumes_Å3": {"Sr": 17.5, "Mg": 5.0, "Ge": 8.3, "O": 17.3}}, "structure": {"cell": {"a": 8.175, "c": 5.318}, "sites": [["Sr", "4e", 0.1652, 0.6652, 0.4917], ["Mg", "2a", 0, 0, 0], ["Ge", "4e", 0.3572, 0.8572, 0.0505], ["O", "2c", 0, 0.5, 0.8168], ["O", "4e", 0.3616, 0.8616, 0.7261], ["O", "8f", 0.0816, 0.1783, 0.7949]], "relaxed_in": "r²SCAN", "starting_structure": "a calculated one from the Materials Project"}, "ground_state": {"method": "r²SCAN", "program": "our DFT code", "energy_above_hull_meV_per_atom": 0, "magnetic_order": "none"}, "run_times": {"this_property": ["Our DFT code, r²SCAN single point with Bader charges (24 atoms, 175 k-points): 56 s on 4 vCPUs (Intel Xeon)."]}}